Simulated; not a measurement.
{"formula": "EuCdGeSe4", "space_group": "Ama2", "property": "the gap in a hybrid made for molecules, with unscreened exchange at long range", "method": {"name": "a long-range corrected hybrid, starting from the crystal as relaxed in r²SCAN+rVV10", "program": "our DFT code", "settings": {"hybrid": "LC-wPBE"}, "run_in": "LC-ωPBE", "as_run": ["Our DFT code calculated the crystal as relaxed in r²SCAN+rVV10, with no atom moved and in its magnetic order, in LC-ωPBE, which has no exact exchange at short range and 100% at long range, on PBE."], "in_general": "CAM-B3LYP (Yanai et al., 2004) and LC-ωPBE (Vydrov and Scuseria, 2006) lack a crystal's screening. Spin–orbit coupling and zero-point motion are left out. Allowing for those, in our tests CAM-B3LYP's gaps were 1 to 3 eV too wide in semiconductors and main-group oxides, and LC-ωPBE's 4 to 5, reaching 5 and 7 with partly filled d shells. CAM-B3LYP was within about 1 eV in alkali halides and alkaline-earth fluorides. Our DFT code gives the levels and the moments. Our own scripts find the band edges, taking levels between the k-mesh's points from a like hybrid of shorter range.", "caveats": ["With divalent europium a hybrid's gap can depend on the code. In HSE06, on the same structures of 18 such crystals, VASP's gap was 6 to about 75% narrower than that of our DFT code, with a median of 13%. The difference was mostly about 0.2 eV, so it matters most in narrow gaps. Our DFT code is probably nearer to HSE06's own result, since its all-electron and PAW gaps agreed within 3% in three such crystals, though no independent code has confirmed that."]}, "notes": ["Our DFT code calculated the crystal as relaxed in r²SCAN+rVV10, with no atom moved and in its magnetic order, in LC-ωPBE, which has no exact exchange at short range and 100% at long range, on PBE."], "values": {"band_gap_by_LC-ωPBE_in_eV": 6.42}, "structure": {"cell": {"a": 10.652, "b": 10.514, "c": 6.694}, "sites": [["Eu", "4a", 0, 0, 0], ["Cd", "4b", 0.25, 0.1705, 0.4407], ["Ge", "4b", 0.25, 0.282, 0.9879], ["Se", "4b", 0.25, 0.0869, 0.8042], ["Se", "4b", 0.25, 0.4388, 0.74], ["Se", "8c", 0.0714, 0.2711, 0.2011]], "relaxed_in": "r²SCAN+rVV10", "starting_structure": "a measured one from the Crystallography Open Database"}, "notes_on_the_results": {"notes": ["Band gap (LC-ωPBE): 6.42 eV, direct. That is in the zone of the magnetic cell, which is twice as large as the crystal's primitive cell and folds its bands. r²SCAN+rVV10's own gap is 0.16 eV, and direct. With divalent europium this gap depends on the code: VASP's is usually narrower than our DFT code's.", "Moments in LC-ωPBE: Eu 6.91 (6.85 before) μB, with a net moment of 0.00 μB per formula unit."]}, "run_times": {"this_calculation": ["Our DFT code, LC-ωPBE single point (28 atoms, 9 k-points, spin-polarised): 8.4 min on 32 vCPUs (AMD EPYC).", "Our DFT code, double-range-separated hybrid single point with band energies (28 atoms, 9 k-points, bands at 5 k-points, spin-polarised): 21 min on 32 vCPUs (Intel Xeon).", "Together these used 15 vCPU-hours."]}}